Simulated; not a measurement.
{"formula": "NdAuGe", "space_group": "P6_3mc", "property": "band gap", "method": {"name": "HSE06, without phonons or spin–orbit coupling", "program": "our DFT code", "known_error": "In our tests HSE06 closed several narrow gaps, of up to 0.3 eV, and an optical one of 0.75 eV. A zero can also be false where the real crystal has a lower symmetry."}, "notes": ["The remaining notes are on the crystal's structure and ground state.", "Nd is calculated as trivalent, with its 4f electrons held in the core, so their moment and levels are left out. Its PAW file is pslibrary's, regenerated with an added f projector that was set by agreement with VASP.", "The ground state's values with spin–orbit coupling are our DFT code's without it, plus the changes that VASP finds in r²SCAN, since our DFT code can't add it with our PAW files that hold 4f electrons in the core."], "caution": "The crystal's structure or ground state is in some doubt; see the notes after the results.", "values": {"band_gap_eV": 0.0}, "structure": {"cell": {"a": 4.44, "c": 7.988}, "sites": [["Nd", "2a", 0, 0, 0], ["Au", "2b", "1/3", "2/3", 0.2336], ["Ge", "2b", "1/3", "2/3", 0.7769]], "relaxed_in": "r²SCAN", "starting_structure": "a calculated one from the Materials Project"}, "ground_state": {"method": "r²SCAN", "program": "our DFT code", "energy_above_hull_meV_per_atom": 0, "band_gap_eV": 0.0, "band_gap_with_spin_orbit_eV": 0.0, "magnetic_order_without_4f_moments": "none"}, "notes_on_the_results": {"notes": ["The remaining notes are on the crystal's structure and ground state.", "Learned potentials relaxed some other structures of this formula and put them higher, and DFT didn't calculate them, so one may still be lower."]}, "run_times": {"this_property": ["Our DFT code, HSE06 single point with band energies (6 atoms, 144 k-points, bands at 1 k-point): 34 s on 16 vCPUs (AMD EPYC)."]}}